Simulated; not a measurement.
{"formula": "BeSe", "space_group": "P6_3mc", "property": "point defect", "of": {"defect": "F on Se's site"}, "method": {"name": "DD-RSH-CAM supercell at one k-point, with the atoms held where r²SCAN left them after a search in PBEsol, and corrected for its size", "program": "VASP 6.6.1, with our DFT code for the band gap and the permittivities, and pydefect 0.10.1 for the correction", "known_error": "Seventeen donors' levels were 0.19 eV from measured ones on average, but the six deeper than 0.1 eV were 0.4 off and the worst 1.7."}, "notes": ["Charges from +1 to −1 were calculated, in a supercell of 56 atoms whose images lie 9.6 Å apart. There, at one mean-value k-point, away from Γ, VASP relaxed 13 defect structures with PBEsol, and then, with r²SCAN, the best at each charge that the defect held. A relaxation stops, often at its first step in the second functional, once it is predicted to gain under 4 meV more in the first or 8 meV in the second, and that gain is counted. One that runs out of steps may have up to 50 meV left. The size correction (after Kumagai and Oba) uses a static permittivity of 7.3 to 7.7 by axis.", "Only the nearest neighbours are listed, so longer bonds may be left out.", "The remaining notes are on the crystal's structure and ground state.", "The gap in r²SCAN is typically 20 to 30% too narrow, by our tests."], "caution": "Some of these results are doubtful; see the notes after them.", "structure": {"cell": {"a": 3.64, "c": 6.004}, "sites": [["Be", "2b", "1/3", "2/3", 0], ["Se", "2b", "1/3", "2/3", 0.3738]], "relaxed_in": "r²SCAN", "starting_structure": "a calculated one from the Alexandria database"}, "values": {"host_band_gap_eV": 4.57, "stable_charges": [1, 0, -1], "transition_levels": [{"charges": "+1/0", "above_valence_band_eV": 3.14, "below_conduction_band_eV": 1.43}, {"charges": "0/-1", "above_valence_band_eV": 3.16, "below_conduction_band_eV": 1.41}]}, "ground_state": {"method": "r²SCAN", "program": "our DFT code", "energy_above_hull_meV_per_atom": 7, "magnetic_order": "none"}, "notes_on_the_results": {"notes": ["VASP then ran DD-RSH-CAM on three of the defect's structures and on the perfect cell, with the atoms held. Those are the states that were stable in r²SCAN or might become so, and the hybrid hasn't tested any other charge. The valence-band top is the perfect cell's highest level, moved by r²SCAN's step from its k-point to the true top, and the gap of 4.6 eV is DD-RSH-CAM's by our DFT code. DD-RSH-CAM's share of exact exchange falls from 100% at short range to 18% at long range, which is the inverse of the crystal's electronic permittivity, and is half way between at 0.4 Å.", "As the Fermi level rises through the gap, the defect's charge goes from +1 to 0, then −1. (+1/0) lies 3.14 eV above the valence-band top and 1.43 eV below the conduction-band bottom. (0/−1) lies 3.16 eV above the valence-band top and 1.41 eV below the conduction-band bottom.", "Counting from the valence-band top, the study from r²SCAN's energies, in HSE06's gap of 4.1 eV, has (+1/0) at 2.74 eV; (0/−1) at 2.82 eV. That puts (+1/0) 1.38 eV and (0/−1) 1.30 eV below HSE06's conduction-band bottom.", "At a charge of +1, it has 2 Be at 1.64 Å, where Se had 4 Be at 2.24 Å (of which 2 Be are now 3.23 to 3.32 Å away), and lies 0.8 Å off the site. At a charge of 0, with one unpaired electron and 62% of the atoms' spin on two Be, it has 2 Be at 1.62 Å, where Se had 4 Be at 2.24 Å (of which 2 Be are now 3.00 Å away), and lies 0.9 Å off the site. At a charge of −1, it has 2 Be at 1.58 Å, where Se had 4 Be at 2.24 Å (of which 2 Be are now 2.86 to 2.93 Å away), and lies 1.2 Å off the site, and one Be atom has moved 0.9 Å off its site.", "The charge 0 is stable by only 0.01 eV, which is within this method's error, so it may not be stable at all.", "The remaining notes are on the crystal's structure and ground state.", "The crystal lies 7 meV per atom above another structure of this formula, one from the Materials Project in space group F-43m."]}, "run_times": {"this_property": ["Our DFT code, r²SCAN DFPT permittivity and Born charges with their ground state (4 atoms, 196 k-points, further k-points of its own for the field's response): 13 s on 4 vCPUs (AMD EPYC).", "Our DFT code, RPA@r²SCAN dielectric matrix at one q-point with its ground state (4 atoms, 18 k-points, 618 empty bands, 150 eV screening cutoff): 27 s on 4 vCPUs (Intel Xeon).", "Our DFT code, DD-RSH-CAM single point (4 atoms, 75 k-points): 11 s on 16 vCPUs (Intel Xeon).", "Our DFT code, DD-RSH-CAM's screened stand-in single point with band energies (4 atoms, 75 k-points, bands at 4 k-points): 17 s on 16 vCPUs (Intel Xeon).", "Our DFT code, r²SCAN single point (4 atoms, 196 k-points): 4 s on 4 vCPUs (Intel Xeon).", "Our DFT code, HSE06 single point with band energies (4 atoms, 75 k-points, bands at 4 k-points): 7 s on 16 vCPUs (AMD EPYC).", "Our DFT code, r²SCAN single point with band energies (4 atoms, 320 k-points, bands at 4 k-points): 4 s on 4 vCPUs (Intel Xeon).", "Our DFT code, r²SCAN DFPT Γ-point phonons, permittivity and Born charges with their ground state (4 atoms, 196 k-points, further k-points of its own for the field's response): 19 s on 4 vCPUs (AMD EPYC).", "pydefect, finite-size charge corrections, 13 runs: 2 s each on 4 vCPUs, summing to 26 s.", "Its runs, timed or not, include those on the perfect crystal, and the semilocal search for the defect's structures."]}}